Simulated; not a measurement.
{"subject": "Diffusion of one Pd adatom on Ni(100)", "series": ["Adatoms on Ni(100), in which the adatom changes", "Pd adatoms on metals' fcc (100) faces, in which the substrate's metal changes"], "substrate": "The cell has Ni₈₀ and one adatom, in 10.05 × 10.05 Å at 90°, and is 23.0 Å high. It was cut from the fcc crystal (a = 3.554 Å in RPBE), with close-packed rows along x, and its lowest 32 atoms are held. In RPBE the slab's moments of over 0.3 μB are all parallel. The clean slab was relaxed in each semilocal method, also from one random shake, which found nothing lower by over 0.02 eV. No other reconstruction was tried, whatever the real face does.", "method": {"RPBE": "Plane-wave PAW in the DFT code, with a cutoff of 420 eV (the middle of a smooth one), 3 × 3 k-points centred on Γ, Gaussian smearing of 0.15 eV extrapolated to zero, and a dipole correction. Spin is collinear, with a free moment. Each site and saddle is converged to 0.03 eV/Å on DFT's own forces, and each saddle's DFT curvature along its path is negative or nearly zero, unless a doubt says otherwise. Forces had an SCF tolerance of 1e-6 eV an atom, which is looser than the default. Each energy had the default, and the program's search for lower electronic states. In a magnetic slab that search keeps the order of the slab's moments.", "r²SCAN+rVV10": "Converged in the same way at its own lattice constant (-2.5%), with a cutoff of 510 eV. Its points began at RPBE's, and it had no search of its own for other sites or paths.", "search": "The learned potential PET-OMat-S v1.0.0 and then PET-MAD-S v1.6.0, corrected to this case's 16 RPBE points, proposed the structures. From 5 unlike places it found 1 site and traced 1 path between sites, and 2 exchanges with one surface atom, of which DFT followed the lowest if it came within about 0.6 eV of the hops. Every energy here is DFT's, but which sites a saddle joins, and the stability of each point in other directions, rest on that corrected potential. An exchange that DFT didn't follow can still end far below the adatom's lowest site.", "left_out": "The energies have no zero-point or thermal part, and no spin–orbit coupling. The cell is neutral, and the surface has no defects but those named."}, "known_errors": ["Against 87 measured barriers on flat faces, mostly of metals, r²SCAN+rVV10's median error is 26% (0.08 eV), more often too high than too low, which misses our mark of 20%. Between cases that share an adatom or a substrate and differ by over 0.1 eV, it has the right order in 169 of 186 pairs, with a mean error of 47% of the mean difference. The measurements have errors too, and those of different laboratories sometimes differ severalfold. On the 67 that all three have, the median errors are 25% in r²SCAN+rVV10, 26% in PBEsol and 19% in RPBE.", "Against 26 measured adsorption energies of metal atoms, nearly all on metals, r²SCAN+rVV10's median error is 26% (0.53 eV; always guessing the measured median gives 15%), and it binds too strongly in 21. That misses our mark of 10%.", "A harder search from other starts, begun on another potential, was made for 24 random cases of this sort. It changed none of 31 barriers by over 0.03 eV, and 2 more had a value in only one of the searches. Rearranged structures are only met by chance, and it met one over 0.1 eV below the usual search's lowest in 1 of those cases. In one its lowest site was 1.6 eV (20%) higher.", "In 15 random cases on flat metals, two more layers with a finer k-mesh and more vacuum changed barriers by a mean of 0.01 eV (2% of their mean size) and at most 0.03 eV, and adsorption energies by a mean of 0.04 eV (1% or less of their mean size) and at most 0.14 eV. In 1 case the larger cell gave no barrier. In one more the two cells' lowest sites were unlike structures, 2.8 eV apart.", "In 11 random cases on flat metals, a wider cell changed barriers by a mean of 0.01 eV (3% of their mean size) and at most 0.07 eV, and adsorption energies by a mean of 0.04 eV (1% of their mean size) and at most 0.11 eV. In one more the two cells' lowest sites were unlike structures, 1.1 eV apart."], "meanings": "An adsorption energy is from the clean slab and the free atom, and is negative where the atom binds. A barrier for hopping is the highest saddle on the lowest route that was found from the adatom's lowest site to a copy of it, less that site's energy. A structure counts as rearranged, and not as a site, if an atom of the slab has left its place, or if the adatom lies over 2 Å below where it would touch the slab from above (by covalent radii).", "energies_eV": {"barrier for hopping, in the easiest direction": {"RPBE": 0.635, "r²SCAN+rVV10": 0.773}, "adsorption energy": {"RPBE": -3.084, "r²SCAN+rVV10": -4.307}}, "rates_per_second": {"about": "At 25, 100, 250 and 400 °C, for crossing one copy of that saddle from the site that its barrier counts from, by transition-state theory with no tunnelling or recrossing. Every method takes RPBE's prefactors, which treat the adatom alone, on a held slab, as a quantum harmonic oscillator. The prefactors haven't been checked against measurements, and an error of 0.1 eV in a barrier changes a rate 49-fold at 25 °C and 5.6-fold at 400 °C.", "hopping, in the easiest direction": {"prefactor": "2.7e12, 2.7e12, 2.7e12, 2.7e12 (from vibrations of 2.8, 2.8 and 4.4 THz at the site, and 2.8 and 4.5 THz across the saddle)", "RPBE": "5.0e1, 7.2e3, 2.1e6, 4.8e7", "r²SCAN+rVV10": "2.3e-1, 9.8e1, 9.7e4, 4.4e6"}}, "routes_in_RPBE": {"barrier for hopping, in the easiest direction": "Routes of this height span the whole plane. On the corrected potential one of them has 1 move, of 2.5 Å, and advances by (2.5, 0.0) Å."}, "sites_and_saddles_in_RPBE": {"lowest site": {"place": "a fourfold hollow", "nearest_neighbours_A": "4 Ni at 2.52", "height_over_the_clean_slab's_outermost_atom_A": 1.78, "most_displaced_atom_of_the_slab": "Ni, by 0.05 Å", "adatom's_Bader_charge_e": -0.22, "adatom's_Hirshfeld_moment_muB_along_the_top_layer's": 0.25, "change_in_the_work_function_eV": -0.23, "atoms_around_the_adatom_A": "Pd 0.00 0.00 0.00; Ni 1.28 1.28 -1.75; Ni 1.28 -1.29 -1.75; Ni -1.29 1.28 -1.75; Ni -1.29 -1.29 -1.75; Ni 0.00 0.00 -3.47"}, "saddle of the hop": {"energy_over_the_lowest_site_eV": 0.635, "place": "a bridge", "nearest_neighbours_A": "2 Ni at 2.41", "height_over_the_clean_slab's_outermost_atom_A": 1.95, "most_displaced_atom_of_the_slab": "Ni, by 0.09 Å", "adatom's_Bader_charge_e": -0.16, "adatom's_Hirshfeld_moment_muB_along_the_top_layer's": 0.22, "change_in_the_work_function_eV": -0.23, "adatom's_rough_share_of_the_motion_along_the_path": 0.94, "atoms_around_the_adatom_A": "Pd 0.00 0.00 0.00; Ni -1.34 0.00 -2.00; Ni 1.34 0.00 -2.00; Ni -1.26 2.48 -1.92; Ni -1.26 -2.49 -1.92; Ni 1.26 2.49 -1.92; Ni 1.26 -2.49 -1.92; Ni 0.00 1.26 -3.67; Ni 0.00 -1.26 -3.67"}}, "clean_surface": {"work_function_eV": {"RPBE": 4.72, "r²SCAN+rVV10": 5.06}, "top_layer's_d_band_centre_from_the_Fermi_level_eV": {"RPBE": {"Ni": -1.35}}, "largest_Hirshfeld_moment_of_an_atom_muB": {"RPBE": 0.75, "r²SCAN+rVV10": 0.79}}, "free_atom": {"moment_muB": {"RPBE": 0.0, "r²SCAN+rVV10": 0.0}}, "run_times": ["r²SCAN+rVV10 relaxation of a bulk metal in the DFT code (1 atoms): 9 s on 8 vCPUs (AMD EPYC).", "r²SCAN+rVV10 relaxation of a clean slab (80 atoms): 512 s on 16 vCPUs (AMD EPYC).", "RPBE relaxation of a bulk metal in the DFT code (1 atoms): 8 s on 8 vCPUs (AMD EPYC).", "RPBE relaxation of a clean slab, 2 runs (80 atoms): 27 to 224 s each on 16 vCPUs (AMD EPYC).", "search for sites and paths on the learned potential PET-OMat-S v1.0.0 (81 atoms): 316 s on 8 vCPUs (Intel Xeon).", "RPBE single points that steer the search in the DFT code, 7 runs (81 atoms): 11 to 23 s each on one H100.", "search for sites and paths on the learned potential PET-MAD-S v1.6.0, corrected to the DFT points so far, 3 runs (81 atoms): 91 to 299 s each on 8 vCPUs (AMD EPYC, Intel Xeon).", "RPBE points that settle a minimum, and its search for lower states, in the DFT code (81 atoms): 37 s on one H100.", "RPBE points that settle a saddle, and its search for lower states, in the DFT code (81 atoms): 39 s on one H100.", "RPBE single point of a clean slab, with the search for lower states, in the DFT code (80 atoms): 217 s on 16 vCPUs (AMD EPYC).", "RPBE states of a free atom in the DFT code (1 atoms): 18 s on 8 vCPUs (AMD EPYC).", "RPBE single points for the adatom's vibrations in the DFT code, 2 runs (81 atoms): 35 to 51 s each on one H100.", "r²SCAN+rVV10 single point of a clean slab, with the search for lower states, in the DFT code (80 atoms): 424 s on 16 vCPUs (AMD EPYC).", "r²SCAN+rVV10 states of a free atom in the DFT code (1 atoms): 108 s on 8 vCPUs (AMD EPYC).", "r²SCAN+rVV10 points that settle a minimum, and its search for lower states, in the DFT code (81 atoms): 48 s on one H100.", "r²SCAN+rVV10 points that settle a saddle, and its search for lower states, in the DFT code (81 atoms): 69 s on one H100."]}